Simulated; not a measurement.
{"formula": "NaWSbO6", "space_group": "Imma", "property": "electric field gradients and quadrupole couplings", "method": {"name": "r²SCAN", "program": "dft", "known_error": "In our tests on 74 crystals, 83 quadrupole couplings of various elements lay typically 10% from the measured ones, and within 25% four times in five, though small ones can be far off."}, "notes": ["The gradients are for atoms at rest. Vzz is the tensor's principal value of largest size. A coupling is the size of eQVzz/h, for the isotope's tabulated quadrupole moment Q (Stone, IAEA, INDC(NDS)-0833, 2021). A site's number counts its element's sites in the structure's order.", "Spin–orbit coupling is left out, which can move the gradients at and beside W and Sb. In our tests it moved some heavy elements' by next to nothing, and Bi's in Bi₂Se₃ by over half.", "We haven't compared a gradient at W with measurement, so the known error doesn't cover it.", "The remaining notes are on the crystal's structure and ground state.", "In a wide-gap oxide of Ti, V, Nb, Ta, Mo or W, the gap in r²SCAN is typically 0 to 15% below the measured edge of absorption, by our tests.", "With spin–orbit coupling a gap in r²SCAN is usually too narrow, so it needn't be nearer the real one than the gap without."], "caution": "Some of these results are doubtful; see the notes after them.", "values": {"sites": {"Na": {"Vzz_1e21_V_per_m2": 1.89, "asymmetry": 0.34, "isotope": "23Na", "quadrupole_coupling_size_MHz": 4.74, "highest_NQR_line_MHz": 2.42}, "W": {"Vzz_1e21_V_per_m2": -9.39, "asymmetry": 0.86}, "Sb": {"Vzz_1e21_V_per_m2": 2.6, "asymmetry": 0.26, "Vzz_axis": "along b", "isotope": "121Sb", "quadrupole_coupling_size_MHz": 34.2, "highest_NQR_line_MHz": 10.1}, "O1": {"Vzz_1e21_V_per_m2": 9.83, "asymmetry": 0.92, "isotope": "17O", "quadrupole_coupling_size_MHz": 6.09, "highest_NQR_line_MHz": 1.63}, "O2": {"Vzz_1e21_V_per_m2": 3.06, "asymmetry": 0.25, "isotope": "17O", "quadrupole_coupling_size_MHz": 1.89, "highest_NQR_line_MHz": 0.561}, "O3": {"Vzz_1e21_V_per_m2": 7.86, "asymmetry": 0.13, "isotope": "17O", "quadrupole_coupling_size_MHz": 4.86, "highest_NQR_line_MHz": 1.45}}}, "structure": {"cell": {"a": 7.185, "b": 7.312, "c": 10.272}, "sites": [["Na", "4a", 0, 0, 0], ["W", "4b", 0, 0, 0.5], ["Sb", "4c", 0.25, 0.25, 0.25], ["O", "4e", 0, 0.25, 0.1707], ["O", "4e", 0, 0.25, 0.5542], ["O", "16j", 0.1899, 0.0581, 0.3779]], "relaxed_in": "r²SCAN", "starting_structure": "a calculated one from the Materials Project"}, "ground_state": {"method": "r²SCAN", "program": "dft", "energy_above_hull_meV_per_atom": 22, "magnetic_order": "none"}, "notes_on_the_results": {"notes": ["By Löwdin's projections, Sb's p orbital along the axis of Vzz holds 0.57 electrons, and the two across it 0.58 each on average. These counts move charge from anions to cations, so they compare only between sites with like neighbours, and to about 0.03 electron. In our tests an imbalance of under 0.2 electron followed the gradient poorly.", "Where the asymmetry is near 1, Vzz's sign and axis say little."]}, "run_times": {"this_property": ["r²SCAN single point with electric field gradients (18 atoms, 144 k-points): 26 s on 4 vCPUs (Intel Xeon).", "r²SCAN single point (18 atoms, 144 k-points): 33 s on 4 vCPUs (Intel Xeon).", "Together these used 3.9 vCPU-minutes."]}}